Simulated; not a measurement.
{"formula": "Ba2Pt3IrO12", "space_group": "C2/m", "property": "band gap", "method": {"name": "HSE06, without phonons or spin–orbit coupling", "program": "dft", "known_error": "In our tests HSE06 and r²SCAN disagreed on which magnets are half-metals, as on Co₂MnSi and Co₂FeSi, and we have no test of one spin's gap against measurement."}, "notes": ["HSE06 exaggerates a metal's splitting of the spins, and can make a half-metal of one that really has no such gap, or no moments.", "The calculation keeps the crystal's symmetry, so it could miss a gap that needs orbitals or charges to order, or atoms to pair.", "Spin–orbit coupling, which is left out, can open a gap in a partly filled 4d or 5d shell.", "An atomic sphere holds only a third to three quarters of a 4d or 5d ion's spin.", "The remaining notes are on the crystal's structure and ground state.", "Without a U, r²SCAN can turn an insulating oxide or halide with moments into a metal.", "r²SCAN can give a metal moments that are too large, or that the real one lacks, and can choose the wrong order."], "caution": "Some of these results are doubtful; see the notes after them.", "values": {"band_gap_eV": 0.0, "gap_of_one_spin_eV": 1.27, "sizes_of_the_largest_moments_within_atomic_spheres_μB": {"Ir": 0.32, "Pt": 0.3, "O": 0.24}}, "structure": {"cell": {"a": 12.125, "b": 7.01, "c": 7.044, "beta": 124.74}, "sites": [["Ba", "4i", 0.38, 0, 0.6271], ["Pt", "2a", 0, 0, 0], ["Pt", "4e", 0.25, 0.25, 0], ["Ir", "2c", 0, 0, 0.5], ["O", "4i", 0.0819, 0, 0.3399], ["O", "4i", 0.3321, 0, 0.039], ["O", "8j", 0.1096, 0.2181, 0.6722], ["O", "8j", 0.1378, 0.1976, 0.1152]], "relaxed_in": "r²SCAN", "starting_structure": "a calculated one from the Alexandria database"}, "ground_state": {"method": "r²SCAN", "program": "dft", "energy_above_hull_meV_per_atom": 46, "band_gap_eV": 0.0, "band_gap_with_spin_orbit_eV": 0.0, "magnetic_order": "ferromagnetic", "kind_of_order_is_decided_in_this_method": false}, "notes_on_the_results": {"notes": ["It is a half-metal in HSE06: the majority spin has a gap of 1.27 eV, with the Fermi level about 0.4 eV above the gap's lower edge.", "HSE06's state is the lower of two that were found with the d or f orbitals filled differently, by 3 meV per atom.", "In r²SCAN it isn't a half-metal.", "HSE06's run for the gap ends with other moments than the ground state's: the net moment per formula unit goes from 1.31 to 3.00 μB.", "The remaining notes are on the crystal's structure and ground state.", "The crystal's relaxation began in space group R-3m with 18 atoms in the primitive cell, and didn't keep that symmetry.", "The magnetic order is undecided, since the lowest states are too close to rank with confidence.", "Spin–orbit coupling takes the ground state's density of states at the Fermi level from 0.26 to 0.40 per eV per atom."]}, "run_times": {"this_property": ["HSE06 single point with band energies, 2 runs (18 atoms, 4×4×4 k-mesh, bands at 7 k-points, spin-polarised): 57 s to 2.2 min each on 16 vCPUs (AMD EPYC).", "PBEsol+U single point, 6 runs (18 atoms, 2×2×2 k-mesh, spin-polarised): 9 to 12 s each on 4 vCPUs (AMD EPYC), summing to 63 s.", "PBEsol+U search for the lowest filling of the orbitals (18 atoms, 2×2×2 k-mesh, spin-polarised, light settings): 33 s on 4 vCPUs (AMD EPYC).", "Together these used 57 vCPU-minutes."]}}